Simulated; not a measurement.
{"formula": "Sr8Ag3Au2", "space_group": "Cmmm", "property": "optical response and colour of a metal", "method": {"name": "r²SCAN", "program": "dft", "known_error": "In our tests on 21 metals, its reflectance near 633 nm missed the measured one by 4 percentage points in the median, but by 19 to 28 in copper, TiN and AuAl₂, and in an earlier test by 38 in VN."}, "notes": ["The spectrum is that of independent particles, without local fields or spin–orbit coupling. The free electrons' damping isn't calculated, but taken as 0.1 eV. The transitions between bands are smeared by 0.1 eV, and their lifetimes, which would smooth peaks and dips, are left out.", "A reflectance is a flat surface's at normal incidence, and the colour is that of its mirror reflection in daylight. They and ε are means over polarisations. The film is free-standing and has that mean ε, and the sunlight is AM1.5G. The sphere is far smaller than the wavelength, and a value for a range is a mean over photon energy.", "r²SCAN puts the filled d bands of Ag too high, so any transitions from them begin too low, in a true metal by some tenths of an eV.", "The lowest plasmon is taken as the first energy at which ε₁ rises through zero with an ε₂ under 2, or under 5 if that zero is sharp. The strongest peak of energy loss can lie far higher."], "values": {"unscreened_plasma_energy_of_free_electrons_eV": 2.64, "least_unscreened_plasma_energy_over_polarisations_eV": 2.18, "polarisation_of_plasmon_and_onset": "along b", "lowest_plasmon_eV": 6.93, "interband_onset_eV": null, "reflectance_percent": {"450 nm": 49, "550 nm": 61, "633 nm": 71, "650 nm": 70}, "permittivity_at_633_nm": {"ε1": -9.0, "ε2": 6.6}, "interband_ε2": {"0.5 eV": 58, "0.75 eV": 38, "1 eV": 24, "1.25 eV": 20, "1.5 eV": 16, "2 eV": 5.9, "3 eV": 2.6, "5 eV": 4.2}, "plasmonic_quality_−ε1/ε2_at_633_nm": 1.4, "colour_CIELAB": {"L*": 83, "a*": 4, "b*": 12, "C*": 13}, "sunlight_absorbed_by_an_opaque_piece_percent": 37, "daylight_through_a_10_nm_film_percent": 57, "width_of_hyperbolic_range_eV": 0.0, "absorption_of_a_small_sphere_in_water_um2_per_um3": {"400 to 700 nm": 56, "700 to 1350 nm": 6.8}, "mean_interband_ε2_from_800_to_2500_nm": 29}, "structure": {"cell": {"a": 10.908, "b": 15.411, "c": 5.46}, "sites": [["Sr", "4i", 0, 0.1264, 0], ["Sr", "4i", 0, 0.374, 0], ["Sr", "8q", 0.2484, 0.3738, 0.5], ["Ag", "2c", 0.5, 0, 0.5], ["Ag", "4g", 0.2505, 0, 0], ["Au", "4j", 0, 0.2476, 0.5]], "relaxed_in": "r²SCAN", "starting_structure": "a calculated one from the Alexandria database"}, "ground_state": {"method": "r²SCAN", "program": "dft", "energy_above_hull_meV_per_atom": 79, "magnetic_order": "none"}, "notes_on_the_results": {"notes": ["The free electrons' plasma energy is 2.64 eV (2.6 along a, 3.1 along b and 2.2 along c). The plasmon is given for light polarised along b, where the crystal conducts best. That polarisation's ε₁ first rises through zero at 3.63 eV, but with an ε₂ of 2.7 that is too damped to count as a plasmon. With such a loss a zero counts only if its width is under a fifth of its energy, and this one's width is more than that energy. The lowest zero that is sharp, or has little loss, is the plasmon at 6.93 eV. By axis, the lowest plasmons are: 7.22 eV (a zero at 3.69 eV is too damped) along a, 6.93 eV (a zero at 3.63 eV is too damped) along b and 7.53 eV (a zero at 3.77 eV is too damped) along c.", "Up to 8 eV, the mean ε₂ of the transitions between bands has a local peak of 4.7 at 5.2 eV. For light polarised along b, the ε₂ of the transitions between bands is already over 1 at 0.3 eV, the lowest energy that is looked at, so no onset is given. A clear window, in which it stays under 1 just above the plasmon, is looked for only where the plasmon lies under 5 eV.", "At 633 nm, depending on the polarisation, it reflects 72% along a, 70% along b and 70% along c, a contrast of 2 points.", "Between 0.5 and 5 eV, a small sphere of it in water absorbs with its most prominent peak at 2.98 eV, where its cross-section for each volume is 94 μm² per μm³ and ε is −2.4 + 2.8i for the polarisation that absorbs most. The sphere's plasmon needs ε₁ near −3.5 and a small ε₂.", "From 7.23 eV to 7.55 eV, ε₁ is negative for one polarisation and positive for another, and that is the widest of several such stretches. But to count as hyperbolic it has to be larger in size than ε₂ in both, and no such range is 0.05 eV wide. Within that stretch it comes nearest at 7.38 eV, where ε is 0.02 + 1.7i along a, 0.11 + 1.6i along b and −0.09 + 1.7i along c."]}, "run_times": {"this_property": ["r²SCAN single point with independent-particle optics (13 atoms, 128 k-points, 253 bands, k·p interpolation between the k-points): 6.5 min on 4 vCPUs (Intel Xeon)."]}}